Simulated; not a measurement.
{"formula": "Cu7O4(TeO4)2(SO4)2", "space_group": "P-1", "property": "plasma frequency and Fermi velocity", "method": {"name": "r²SCAN", "program": "The DFT code and BoltzTraP2 26.3.1", "known_error": "In our tests on 28 metals, its plasma frequencies missed the measured ones by 13% in the median and were mostly too high, most of all in the magnets Fe and FeSn, at 1.7 and 2.6 times the measured."}, "notes": ["BoltzTraP2 interpolated the bands from 794 irreducible k-points. The sums over the Fermi surface are at 300 K, without spin–orbit coupling. The plasma frequency is Drude's, unscreened. All electrons are taken to have one mean free path λ, which isn't calculated. Correlations that make electrons heavier are left out.", "These are the figures of the magnetic order that is given, and can change much with that order.", "The remaining notes are on the crystal's structure and ground state.", "Without a U, r²SCAN can turn an insulating oxide or halide with moments into a metal.", "r²SCAN can give a metal moments that are too large, or that the real one lacks, and can choose the wrong order."], "structure": {"cell": {"a": 6.985, "b": 7.512, "c": 7.712, "alpha": 79.11, "beta": 77.74, "gamma": 86.49}, "sites": [["Cu", "1a", 0, 0, 0], ["Cu", "1e", 0.5, 0.5, 0], ["Cu", "1f", 0.5, 0, 0.5], ["Cu", "2i", 0.123, 0.681, 0.1932], ["Cu", "2i", 0.2539, 0.0336, 0.2624], ["Te", "2i", 0.3736, 0.3099, 0.7546], ["S", "2i", 0.0962, 0.7042, 0.6614], ["O", "2i", 0.0053, 0.1347, 0.2617], ["O", "2i", 0.0179, 0.5363, 0.7863], ["O", "2i", 0.0667, 0.7114, 0.4802], ["O", "2i", 0.117, 0.1846, 0.8262], ["O", "2i", 0.2217, 0.913, 0.0853], ["O", "2i", 0.2957, 0.1324, 0.443], ["O", "2i", 0.3018, 0.7159, 0.6719], ["O", "2i", 0.3352, 0.3198, 0.0034], ["O", "2i", 0.3693, 0.5719, 0.2099], ["O", "2i", 0.5005, 0.074, 0.722]], "relaxed_in": "r²SCAN", "starting_structure": "a calculated one from the Materials Project"}, "values": {"plasma_frequency_eV": 0.68, "rms_fermi_velocity_1e5_m_per_s": 1.02, "resistivity_times_mean_free_path_1e-16_ohm_m2": 117, "lowest_plasma_frequency_eV": 0.36, "highest_plasma_frequency_eV": 1.03, "resistivity_times_mean_free_path_along_best_axis_1e-16_ohm_m2": 55.7, "resistivity_times_mean_free_path_along_worst_axis_1e-16_ohm_m2": 309, "spin_polarisation_of_current_percent": 100}, "ground_state": {"method": "r²SCAN", "program": "dft", "energy_above_hull_meV_per_atom": 153, "magnetic_order": "ferromagnetic"}, "notes_on_the_results": {"notes": ["The plasma frequency is 1.03 eV at 10° from a, 0.44 at 17° from [1−1−1] and 0.36 at 16° from [01−1], with a root mean square of 0.68.", "The resistivity times λ is 55.7 × 10⁻¹⁶ Ω m² at 7° from a, 226 at 22° from [1−1−1] and 309 at 19° from [01−1], with a harmonic mean of 117.", "The mean plasma frequency is 0.68 eV for the majority spin and 0.00 eV for the minority spin, which add in squares. In these sums the two spins have 0.21 and 0.00 states per eV and atom. With one relaxation time, the current's spin polarisation is 100%, in favour of the majority spin."]}, "run_times": {"this_property": ["r²SCAN single point with band energies, 7 runs (31 atoms, 280 k-points, spin-polarised): from 99 s (bands at 101 k-points) to 8.7 min (bands at 265 k-points) on 16 vCPUs, summing to 33 min.", "BoltzTraP2, band interpolation and Boltzmann transport, 3 runs (31 atoms, 7 bands): from 2 s (295 irreducible k-points) to 4 s (794 irreducible k-points) on 4 vCPUs (AMD EPYC), summing to 9 s.", "Together these used 8.7 vCPU-hours."]}}